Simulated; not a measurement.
{"formula": "Zr6MnAu2", "space_group": "P-62m", "property": "magnetocrystalline anisotropy and orbital moments", "method": {"name": "r²SCAN with spin–orbit coupling, in the projected form, by second variation, summed by tetrahedra", "program": "dft", "known_error": "On 20 ferromagnetic metals in our tests, given their measured structures and orders, it had the measured easy direction for 16 and the anisotropy constant within a factor of two for 10, but another order can reverse its sign. r²SCAN has no unique form for spins that can tilt. On 60 random magnets with small cells, in the DFT code but with smearing, older PAW data and coarser k-meshes, the spin–orbit part in its multicollinear form, which we trust less, differed from the projected form's by a median of 21%, and had the other sign for 6. In the projected form, second variation came within 10% of self-consistent runs for 56 of the 58 of those that had both."}, "notes": ["With so heavy an element, second variation can be a third off a self-consistent result.", "The anisotropy is for 0 K, and includes the dipolar energy. We haven't tested the orbital moments against measurements.", "An element's sites are numbered as they come in the structure.", "The remaining notes are on the crystal's structure and ground state.", "r²SCAN can give a metal moments that are too large, or that the real one lacks, and can choose the wrong order."], "caution": "The crystal's structure or ground state is in some doubt; see the notes after the results.", "values": {"anisotropy_constant_MJ_per_m3": -0.16, "anisotropy_energy_meV_per_magnetic_atom": -0.18, "easy_plane_at_right_angles_to": "c", "direction_is_clear_of_the_k_point_error": false, "orbital_moments_μB": {"spins along c": {"Zr1": -0.007, "Zr2": -0.013, "Mn": 0.007, "Au": 0.007}, "spins along a": {"Zr1": 0.006, "Zr2": -0.006, "Mn": 0.0, "Au": 0.006}}}, "structure": {"cell": {"a": 7.83, "c": 3.475}, "sites": [["Zr", "3f", 0.4, 0, 0], ["Zr", "3g", 0.7543, 0, 0.5], ["Mn", "1a", 0, 0, 0], ["Au", "2d", "1/3", "2/3", 0.5]], "relaxed_in": "r²SCAN", "starting_structure": "a calculated one from the Alexandria database"}, "ground_state": {"method": "r²SCAN", "program": "dft", "energy_above_hull_meV_per_atom": 92, "magnetic_order": "ferrimagnetic", "kind_of_order_is_decided_in_this_method": false}, "notes_on_the_results": {"notes": ["Spin–orbit coupling is added to the collinear state by second variation. In r²SCAN the spin moments within atomic spheres are Zr1 −0.11, Zr2 −0.18, Mn 2.09 μB.", "The spins come out lying in the plane at right angles to c. Along c they cost 0.182 meV per magnetic atom more, so K = −0.158 MJ/m³, to within about 0.088 from the k-points and how they are summed. K is too near its error, so which direction is easier isn't settled.", "In meV per magnetic atom, the energy along a less that along c is made of −0.216 from spin–orbit coupling in second variation with smearing, +0.020 from removing the smearing and +0.013 from the dipolar fields between the atoms (without a sample's shape). Half the change in each element's spin–orbit energy is Zr −0.155, Mn +0.137, Au −0.584. That splits what two elements cause together equally between them, and would add up to the first part if second order were exact. Here the shares add up to −0.601, which is far from it, so they are at best a rough guide to which element causes the anisotropy.", "Orbital moments are means over a site's atoms, projected on orthogonalised (Löwdin) atomic orbitals, in second variation, and positive where parallel to the atom's spin.", "The dipolar part is summed over the spin density of the run without spin–orbit coupling. It leaves out each atom's field on itself, taking an atom to be all the points that lie nearest to it. With touching spheres as the atoms, it would be +0.011 meV per magnetic atom, in place of +0.013.", "In its projected form, r²SCAN sees the spin density only along the direction that is being tested, so a tilt of the spins away from that direction has no exchange field.", "By the DFT code's own check, second variation's spin–orbit part may be off even in sign, through terms of higher order in the coupling or too coarse a k-mesh.", "The finest k-mesh has 7,425 points. The directions' energies are summed on it by tetrahedra, which have no smearing but converge more slowly with the k-mesh. The density, the spin and orbital moments and the elements' shares have a Gaussian smearing of 0.1 eV. The PAW data and the cutoff, of 528 eV, are the defaults of the DFT code.", "The remaining notes are on the crystal's structure and ground state.", "The magnetic order is undecided, since the lowest states are too close to rank with confidence."]}, "run_times": {"this_property": ["r²SCAN single point (9 atoms, 275 k-points, spin-polarised): 76 s on 4 vCPUs (Intel Xeon).", "NumPy and SciPy, dipolar sum over the spin density: 12 s on 4 vCPUs (Intel Xeon).", "r²SCAN single point with force-theorem magnetic anisotropy, continued from the converged state, 2 runs (9 atoms, 275 k-points, spin-polarised): 9.6 min (2,200-point k-mesh for the non-self-consistent bands) and 20 min (7,425-point k-mesh for the non-self-consistent bands) on 4 vCPUs (Intel Xeon).", "Together these used 2.1 vCPU-hours."]}}